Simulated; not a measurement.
{"formula": "Li2Hg2IrO6", "space_group": "C2/m", "property": "magnetic ground state among collinear orders", "method": {"name": "r²SCAN", "program": "The DFT code, and the DFT code for spin–orbit coupling, in r²SCAN's locally collinear form", "known_error": "On insulators without a U in our tests, it told rightly whether a magnet has a net moment or is an antiferromagnet in 124 of 135, missed measured ordered moments by 0.4 μB on average, and gave an order to 9 of 22 that really have none. Its competing phases and elements may have used any of our builds. Put on one zero, their energies agreed within 0.13 meV per atom in nine of ten, but about one magnetic run in fifty ended in another state."}, "notes": ["The moments are spins alone, and a site's is that within a sphere whose radius is about 0.4 of its atom's shortest bond. That holds only a third to three quarters of a 4d or 5d ion's spin.", "A label such as O1 counts that element's sites, in the structure's order.", "The values with spin–orbit coupling rest on a further run, with no atom moved and the spins started along c. All the others leave it out.", "The ground state's two gaps alone don't show whether spin–orbit coupling has inverted the bands.", "The magnetic orders were compared without spin–orbit coupling, which is strong on Ir, and can change which is lowest."], "caution": "Some of these results are doubtful; see the notes after them.", "structure": {"cell": {"a": 5.047, "b": 9.609, "c": 6.543, "beta": 118.43}, "sites": [["Li", "4g", 0, 0.3235, 0], ["Hg", "4h", 0, 0.1488, 0.5], ["Ir", "2a", 0, 0, 0], ["O", "4i", 0.4065, 0, 0.1738], ["O", "8j", 0.0393, 0.159, 0.819]], "relaxed_in": "r²SCAN", "starting_structure": "a calculated one from the Alexandria database"}, "values": {"magnetic_order": "ferromagnetic", "kind_of_order_is_decided_in_this_method": false, "net_moment_μB_per_formula_unit": 1.0, "magnetisation_T": 0.084, "site_moments_μB": {"Ir": 0.34, "O1": 0.18}, "with_spin_orbit": {"sizes_of_spin_moments_μB": {"Ir": 0.16, "O": {"from": 0.01, "to": 0.1}}, "net_spin_moment_μB_per_formula_unit": 0.49}, "without_it_on_the_same_k_points": {"sizes_of_spin_moments_μB": {"Ir": 0.35, "O": {"from": 0.01, "to": 0.18}}, "net_spin_moment_μB_per_formula_unit": 1.0}, "list_of_orders_from_another_structure_or_filling": [{"order": "parallel spins", "energy_meV_per_magnetic_atom": 0}, {"order": "spins opposed in none of the Ir–Ir pairs at 5.04 Å, all at 5.42 Å and all at 6.06 Å", "energy_meV_per_magnetic_atom": 0.4}, {"order": "spins opposed in none of the Ir–Ir pairs at 5.04 Å, none at 5.42 Å and all at 6.06 Å", "energy_meV_per_magnetic_atom": 0.5}, {"order": "spins opposed in none of the Ir–Ir pairs at 5.04 Å, all at 5.42 Å and none at 6.06 Å", "energy_meV_per_magnetic_atom": 2.9}, {"order": "spins opposed in all of the Ir–Ir pairs at 5.04 Å, half at 5.42 Å and none at 6.06 Å", "energy_meV_per_magnetic_atom": 3.7}]}, "ground_state": {"method": "r²SCAN", "program": "The DFT code, and the DFT code for spin–orbit coupling, in r²SCAN's locally collinear form", "energy_above_hull_meV_per_atom": 68}, "notes_on_the_results": {"notes": ["By their coarse meshes of k-points, the list's energies can be several meV off.", "The runs in the list of orders had another structure, spin state or filling of the orbitals than the ground state, so their energies don't measure the coupling of its spins.", "The magnetic order is undecided, since an order that lay near or below parallel spins in rougher runs has no final run on this structure. The values are for the lowest that has one.", "This is the lowest state found from 11 collinear starts. The list's distances and energies, per Ir, are from rougher runs with fewer k-points, on the structure to which parallel spins first relaxed. With the two compared states relaxed and with the full k-points, the best other state (spins opposed in all of the pairs at 5.04 Å, half at 5.42 Å and none at 6.06 Å) lies 9.5 meV per Ir higher. The list leaves out further states, from +4.4 up.", "Parallel spins gain 15.9 meV per Ir by a distortion that changes the crystal's symmetry, to which an opposed order led.", "A distortion to a lower symmetry strains the crystal by up to 0.5% and shifts atoms by up to 0.03 Å, which is averaged out in the structure that is given. Before that averaging, Ir has 6 O (2 at 1.81, 2 at 1.98 and 2 at 2.02 Å).", "Another order, which lay 0.4 meV per Ir above parallel spins in the rougher runs, has no final run on this state's structure. So their lead may be smaller.", "Without a U, the gap in r²SCAN of a compound with moments on an open d shell can be several times too narrow.", "The two runs' gaps are 0.32 eV with the coupling and 0.08 eV without it. The gap with the coupling is given as it stands, so its difference from the ground state's own gap includes the change of PAW data.", "With spin–orbit coupling, Ir's spin density can point many ways within each atom, and r²SCAN has no unique form for that. The run with it takes the locally collinear form, which follows the spin's direction at each point. The gap and Ir's spin can depend strongly on that choice, and on the code. The projected form, which is the DFT code's default and takes only the spin along one axis, tends to give narrower gaps, and the multicollinear form wider ones. None is known to be the most accurate.", "The integral of the spin density's size, whatever its direction, is 1.02 μB per formula unit with the coupling and 1.09 without it."]}}